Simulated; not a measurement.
{"formula": "Ba5Cr5O14", "space_group": "C2/m", "property": "vacancy", "of": {"defect": "Cr vacancy", "charge": 0}, "method": {"name": "r²SCAN+U (U = 1 eV on Cr) supercell, relaxed in a fixed cell", "program": "dft", "known_error": ""}, "notes": ["Only the neutral defect was calculated, though in a crystal with a gap a charged one may cost less.", "An element's sites are numbered in the order in which the structure lists them.", "The remaining notes are on the crystal's structure and ground state.", "In our tests on oxides, the gap in r²SCAN with a U missed measured ones by 0.5 eV on average, and was about as often too wide as too narrow.", "r²SCAN+U can choose the wrong magnetic order, or give one to a crystal that really has none.", "With a U, an order of the d orbitals can distort a crystal far more than it really does."], "structure": {"cell": {"a": 9.958, "b": 5.726, "c": 11.945, "beta": 90.3}, "sites": [["Ba", "2a", 0, 0, 0], ["Ba", "4i", 0.332, 0, 0.5781], ["Ba", "4i", 0.3346, 0, 0.2304], ["Cr", "2c", 0, 0, 0.5], ["Cr", "4i", 0.0038, 0, 0.2899], ["Cr", "4i", 0.332, 0, 0.8665], ["O", "4i", 0.1529, 0, 0.3972], ["O", "4i", 0.1658, 0, 0.8064], ["O", "4i", 0.3324, 0, 0.008], ["O", "8j", 0.0723, 0.2241, 0.6004], ["O", "8j", 0.0842, 0.2498, 0.1918]], "relaxed_in": "r²SCAN+U (U = 1 eV on Cr)", "starting_structure": "a calculated one from the Materials Project"}, "values": {"formation_energy_with_its_atom_put_in_its_element_eV": null, "element_as": null, "change_of_net_moment_muB": null}, "ground_state": {"method": "r²SCAN+U", "program": "dft", "energy_above_hull_meV_per_atom": 0, "magnetic_order": "ferrimagnetic"}, "notes_on_the_results": {"notes": ["Its energy isn't settled. It changes the moments of atoms over 5.0 Å away by up to 0.7 μB, so the supercell has left the crystal's magnetic state. It changes how the orbitals are filled over 5.0 Å away, so the supercell has left the crystal's state. In a supercell of 96 atoms that repeats every 11.5 Å, the calculation gave 3.88 eV for the vacancy on Cr2, against Cr's fitted energy. The vacancy is set against the supercell relaxed without it, which lies 0.04 eV above the undistorted crystal. A lone vacancy's energy in this crystal may be very different, so nothing here counts as a value. A learned potential (PET-OMat) gave DFT its first guess. Four further starting structures for DFT, on one of the sites, had a new bond between two of the vacancy's anions, or one anion moved into the empty site. Those gave no clearly lower form.", "The remaining notes are on the crystal's structure and ground state.", "The crystal's structure is within 0.1 Å of space group P-3m1.", "The crystal's relaxation began in space group P-3m1 with 24 atoms in the primitive cell, and didn't keep that symmetry."]}, "run_times": {"this_property": ["The learned potential PET-OMat, relaxations of a supercell with a vacancy (95 atoms, 3 defect positions): 1.7 min on 16 vCPUs (Intel Xeon).", "r²SCAN+U relaxation in a fixed cell, 18 runs (9 k-points, spin-polarised): from 5.3 min (95 atoms, 19 steps) to 42 min (95 atoms, 37 steps) on 16 vCPUs, summing to 5.6 h.", "r²SCAN+U single point, 4 runs (spin-polarised): from 18 s (24 atoms, 36 k-points) to 17 min (96 atoms, 36 k-points) on 16 vCPUs (Intel Xeon), summing to 28 min.", "Together these used 98 vCPU-hours.", "Its runs, timed or not, include those on the perfect crystal, but not any shared ones behind its element's energy."]}}